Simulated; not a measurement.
{"material": "amorphous Nb₀.₆Dy₀.₄O₂.₁ on 4H-SiC", "family": "amorphous insulators on GaN and silicon carbide", "design": {"channel": "4H-SiC", "host": "Nb", "guest": "Dy", "share": 0.4, "nitrogen": 0}, "what": "one cell of amorphous Nb₀.₆Dy₀.₄O₂.₁", "formula": "Dy13Nb19O67", "method": "Quenched from the melt with the learned potential PET-MAD, which also gave the vibrations, and relaxed with its cell in r²SCAN (our DFT code). The gap with vibrations is from one snapshot, so its difference from the gap at rest is noisy. A gap is at Γ. It passes over one filled level for every 20 anions, and up to as many empty ones that are spread over fewer than ten atoms. The number of empty levels that are passed over is 0 in r²SCAN, 0 in HSE06, and in dielectric-dependent PBE0 0 at rest and 3 in the snapshot. So those four gaps may not all end on the same level. With no empty level passed over in each, and the same filled ones, the gaps would be 3.59, 4.65, 5.28 and 4.61 eV. Our DFT code is version 0.2.0, and VASP is version 6.6.1, in our patched build r10. PET-MAD gives forces in two ways, as the gradient of its energy and by a quicker direct prediction, which needn't agree with it. This cell was quenched with the gradient, and the glasses in the method's own check against measurements with the direct forces. The optical permittivity is from r²SCAN in VASP.", "check_against_measurements": {"summary": "Barriers for holes were compared with 18 photoemission values from three groups, mostly of simple oxides on GaN. A change of insulator within one group's values was 0.63 eV off, against 1.03 eV for predicting no change, but among the metal oxides alone it was hardly better than predicting no change. Barriers for electrons failed the same check (1.6 eV off, no better than no change), and oxynitrides, the interface's own dipole and the other properties are unchecked.", "properties": {"barrier for holes": {"bar": "missed, with an error in a change of 0.63 eV, where 0.5 was allowed and predicting no change gives 1.03", "least_change_taken_as_resolved": "0.65 eV"}}, "failed": {"barrier for electrons": "an error in a change of 1.63 eV, against a bar of 0.50 and 1.60 for predicting no change"}}, "known_limit": "Against 12 measured cases on GaN and SiC, ten of this method's conduction edges were within about 0.8 eV, as often high as low. MgO's was about 3 eV too low, and that of an oxide of Al and Ti 1.5 eV too high. So a change in the barrier for electrons between insulators was no better than predicting none. Where our DFT code holds a lanthanide's 4f shell in the core, it uses pslibrary's PAW files with an added f projector. That projector was set by agreement with VASP, so a repeat in VASP isn't wholly independent.", "caveats": ["The learned potential treated Dy as Y. DFT has Dy with its 4f shell in the core, so the edges leave out any 4f levels.", "By our own rule, a cell is partly crystallised if its cations' strongest Bragg peak is over half a perfect crystal's. Glassy ones have 0.15 to 0.4 of it, and some lie between.", "The hybrid's gaps of these glasses can miss those of real films by about 2 eV either way. Silica's is 9.9 eV against a measured 8.9 (Afanas'ev and Stesmans, 2000), and MgO's barriers on GaN are 2.3 eV for holes and 0.1 for electrons, against a measured 1.2 and 2.8 (Supardan and colleagues, 2019)."], "quench_ps": 13.8, "partly_crystallised": false, "density_g_cm3": 5.84, "optical_permittivity_zz": 4.251, "gap_ev": {"r2scan": 3.594, "hse06": 4.65, "dielectric_dependent_pbe0": 5.283, "dielectric_dependent_pbe0_with_vibrations": 5.102}, "cations": {"Dy": {"anions_around": 6.846, "median_bond_angstrom": 2.314}, "Nb": {"anions_around": 5.474, "median_bond_angstrom": 1.941}}, "largest_force_left_ev_angstrom": 0.474, "structure_from_learned_potential": {"lattice_angstrom": [[11.375, 0.0, 0.0], [0.0, 11.375, 0.0], [0.0, 0.0, 11.375]], "sites_fractional": [["O", 0.1633, 0.4258, 0.6202], ["Nb", 0.2364, 0.6899, 0.4039], ["O", 0.9725, 0.6337, 0.6757], ["O", 0.9018, 0.1359, 0.2603], ["Nb", 0.0535, 0.7803, 0.6532], ["Nb", 0.4005, 0.0019, 0.1321], ["O", 0.6162, 0.775, 0.4486], ["Nb", 0.0274, 0.3384, 0.6114], ["O", 0.155, 0.072, 0.8732], ["O", 0.3566, 0.1218, 0.2368], ["Dy", 0.4585, 0.605, 0.1217], ["O", 0.1391, 0.7738, 0.3023], ["O", 0.0505, 0.5526, 0.2214], ["O", 0.2641, 0.9531, 0.0702], ["O", 0.9768, 0.4194, 0.4326], ["Dy", 0.9307, 0.0643, 0.4294], ["Dy", 0.8537, 0.226, 0.8861], ["Nb", 0.2625, 0.136, 0.385], ["O", 0.3889, 0.7242, 0.3844], ["Nb", 0.0446, 0.7352, 0.1619], ["O", 0.7835, 0.2085, 0.472], ["O", 0.3813, 0.07, 0.7233], ["O", 0.2276, 0.1136, 0.5475], ["Dy", 0.8077, 0.7911, 0.4135], ["O", 0.3745, 0.843, 0.8603], ["O", 0.8079, 0.9499, 0.3178], ["O", 0.2006, 0.8871, 0.6799], ["O", 0.3626, 0.5148, 0.9564], ["O", 0.2659, 0.6841, 0.0888], ["O", 0.8345, 0.0633, 0.7826], ["O", 0.9788, 0.8436, 0.5215], ["O", 0.1207, 0.0796, 0.3227], ["Dy", 0.9574, 0.4484, 0.055], ["O", 0.6259, 0.6788, 0.1921], ["O", 0.8108, 0.6745, 0.8762], ["O", 0.0165, 0.2526, 0.9818], ["O", 0.0117, 0.8472, 0.7888], ["O", 0.6559, 0.2376, 0.9109], ["O", 0.6363, 0.8713, 0.7819], ["Nb", 0.0887, 0.4208, 0.314], ["Nb", 0.2037, 0.5947, 0.9674], ["Dy", 0.5771, 0.5904, 0.5275], ["Dy", 0.2959, 0.5545, 0.6775], ["O", 0.7615, 0.5881, 0.405], ["O", 0.8716, 0.4026, 0.6234], ["O", 0.8043, 0.3217, 0.0581], ["Nb", 0.4958, 0.8862, 0.4086], ["O", 0.878, 0.0792, 0.0461], ["Nb", 0.3156, 0.9809, 0.6097], ["Nb", 0.152, 0.2288, 0.8827], ["O", 0.3447, 0.4363, 0.1768], ["O", 0.1951, 0.6891, 0.5651], ["O", 0.4683, 0.6541, 0.7135], ["O", 0.0335, 0.326, 0.1973], ["O", 0.4849, 0.0418, 0.9993], ["O", 0.4498, 0.8809, 0.5805], ["O", 0.5392, 0.5176, 0.3285], ["Nb", 0.5077, 0.7677, 0.8239], ["Dy", 0.4795, 0.1638, 0.8566], ["O", 0.0583, 0.8612, 0.0644], ["O", 0.0342, 0.2623, 0.7614], ["O", 0.2256, 0.5325, 0.367], ["Dy", 0.3861, 0.4071, 0.3786], ["O", 0.6399, 0.3862, 0.5146], ["O", 0.7814, 0.9547, 0.5592], ["O", 0.3332, 0.9723, 0.425], ["O", 0.5968, 0.4476, 0.1165], ["Dy", 0.5868, 0.1863, 0.5042], ["O", 0.7088, 0.5795, 0.6719], ["O", 0.5789, 0.0212, 0.4113], ["O", 0.7183, 0.9128, 0.0968], ["O", 0.2005, 0.6697, 0.8223], ["O", 0.6516, 0.1614, 0.1733], ["O", 0.2238, 0.2248, 0.0544], ["Nb", 0.6466, 0.2947, 0.0706], ["O", 0.8101, 0.5578, 0.1304], ["Nb", 0.7931, 0.3704, 0.4609], ["O", 0.8976, 0.7553, 0.2195], ["Nb", 0.3239, 0.357, 0.0357], ["O", 0.8765, 0.4358, 0.8618], ["O", 0.4171, 0.2295, 0.44], ["O", 0.3076, 0.2881, 0.8507], ["O", 0.5544, 0.6986, 0.9663], ["O", 0.4681, 0.8877, 0.2349], ["Nb", 0.8406, 0.5665, 0.7632], ["Dy", 0.1802, 0.8846, 0.9009], ["Nb", 0.6978, 0.5381, 0.2547], ["Dy", 0.7445, 0.7318, 0.0502], ["O", 0.1565, 0.4319, 0.9752], ["Dy", 0.0471, 0.1349, 0.1399], ["O", 0.7632, 0.3797, 0.2987], ["O", 0.6101, 0.1194, 0.6848], ["O", 0.4673, 0.2802, 0.0217], ["O", 0.0414, 0.6333, 0.0152], ["O", 0.4066, 0.5043, 0.54], ["Nb", 0.7773, 0.0432, 0.1724], ["O", 0.2113, 0.3048, 0.3574], ["Nb", 0.7184, 0.9944, 0.7011], ["O", 0.021, 0.2074, 0.5236]]}, "structure_after_r2scan": {"lattice_angstrom": [[11.559, 0.208, -0.174], [0.208, 10.955, 0.262], [-0.174, 0.262, 11.126]], "sites_fractional": [["O", 0.1227, 0.4218, 0.5979], ["Nb", 0.2616, 0.6456, 0.413], ["O", 0.9231, 0.6691, 0.64], ["O", 0.9451, 0.0779, 0.2922], ["Nb", 0.0758, 0.7829, 0.652], ["Nb", 0.3812, 0.046, 0.157], ["O", 0.6117, 0.781, 0.4527], ["Nb", 0.0031, 0.3298, 0.5911], ["O", 0.2535, 0.0115, 0.8433], ["O", 0.3868, 0.2003, 0.2124], ["Dy", 0.4374, 0.6077, 0.0626], ["O", 0.1637, 0.7534, 0.3005], ["O", 0.0179, 0.5567, 0.2], ["O", 0.2374, 0.991, 0.1098], ["O", 0.9532, 0.393, 0.4053], ["Dy", 0.9112, 0.0462, 0.4733], ["Dy", 0.8918, 0.2135, 0.9052], ["Nb", 0.2339, 0.1545, 0.4696], ["O", 0.3916, 0.7387, 0.4287], ["Nb", 0.0316, 0.7426, 0.2043], ["O", 0.7926, 0.2153, 0.4932], ["O", 0.4404, 0.1053, 0.7227], ["O", 0.2198, 0.1177, 0.6496], ["Dy", 0.8078, 0.7704, 0.4644], ["O", 0.3918, 0.8317, 0.8207], ["O", 0.7851, 0.9456, 0.3526], ["O", 0.2217, 0.8586, 0.6476], ["O", 0.3313, 0.5258, 0.8924], ["O", 0.274, 0.7184, 0.0229], ["O", 0.8627, 0.034, 0.8291], ["O", 0.9991, 0.8669, 0.5225], ["O", 0.1896, 0.0763, 0.3402], ["Dy", 0.9277, 0.5245, 0.0141], ["O", 0.5832, 0.6979, 0.1561], ["O", 0.8249, 0.6619, 0.8791], ["O", 0.069, 0.1052, 0.9362], ["O", 0.0397, 0.858, 0.7873], ["O", 0.6969, 0.2303, 0.9462], ["O", 0.6504, 0.8654, 0.8287], ["Nb", 0.076, 0.4139, 0.2934], ["Nb", 0.1769, 0.6098, 0.9389], ["Dy", 0.5383, 0.5894, 0.4998], ["Dy", 0.277, 0.5099, 0.683], ["O", 0.7265, 0.5777, 0.3998], ["O", 0.8533, 0.4275, 0.6003], ["O", 0.8465, 0.3538, 0.0664], ["Nb", 0.4945, 0.9061, 0.4446], ["O", 0.8923, 0.1165, 0.0782], ["Nb", 0.3418, 0.9682, 0.6887], ["Nb", 0.1789, 0.1707, 0.8238], ["O", 0.3467, 0.4371, 0.1138], ["O", 0.1726, 0.6528, 0.546], ["O", 0.4435, 0.6201, 0.6804], ["O", 0.0666, 0.3069, 0.1784], ["O", 0.4816, 0.023, 0.0347], ["O", 0.4912, 0.8734, 0.6308], ["O", 0.5113, 0.5244, 0.302], ["Nb", 0.5137, 0.7413, 0.7654], ["Dy", 0.5425, 0.1285, 0.8876], ["O", 0.0271, 0.898, 0.1244], ["O", 0.0257, 0.2465, 0.7486], ["O", 0.2222, 0.5215, 0.2998], ["Dy", 0.3705, 0.3804, 0.318], ["O", 0.6142, 0.3826, 0.5122], ["O", 0.7921, 0.9252, 0.5959], ["O", 0.349, 0.0028, 0.5104], ["O", 0.6045, 0.4508, 0.0958], ["Dy", 0.5486, 0.1912, 0.5647], ["O", 0.6778, 0.6236, 0.6701], ["O", 0.5797, 0.0415, 0.4564], ["O", 0.7548, 0.9156, 0.0956], ["O", 0.1465, 0.6344, 0.7732], ["O", 0.6838, 0.1604, 0.1945], ["O", 0.2535, 0.2046, 0.9862], ["Nb", 0.7002, 0.3064, 0.0951], ["O", 0.7875, 0.605, 0.128], ["Nb", 0.7655, 0.3775, 0.4499], ["O", 0.9154, 0.7476, 0.3065], ["Nb", 0.3264, 0.3543, 0.9696], ["O", 0.8791, 0.4364, 0.8354], ["O", 0.3842, 0.236, 0.472], ["O", 0.2557, 0.3284, 0.7948], ["O", 0.554, 0.6626, 0.9167], ["O", 0.4409, 0.9364, 0.2815], ["Nb", 0.8248, 0.576, 0.7364], ["Dy", 0.1376, 0.899, 0.9601], ["Nb", 0.665, 0.5596, 0.2346], ["Dy", 0.7015, 0.7558, 0.0092], ["O", 0.1213, 0.4596, 0.9808], ["Dy", 0.0757, 0.1031, 0.1619], ["O", 0.732, 0.3817, 0.2806], ["O", 0.6607, 0.1203, 0.7215], ["O", 0.4721, 0.3008, 0.9391], ["O", 0.0477, 0.6974, 0.011], ["O", 0.357, 0.5047, 0.4936], ["Nb", 0.8022, 0.0309, 0.1989], ["O", 0.1953, 0.3148, 0.3841], ["Nb", 0.7469, 0.974, 0.7427], ["O", 0.0496, 0.1862, 0.5137]]}, "run_times": ["r²SCAN and HSE06 on the channel's crystal in our DFT code (8 atoms): 8 s on 16 vCPUs (Intel Xeon).", "melt and quench of the insulator on the channel with PET-MAD, 10 runs (273 atoms): 925 to 1,387 s each on 16 vCPUs (AMD EPYC, Intel Xeon).", "r²SCAN relaxation of the stack in our DFT code, 10 runs (369 atoms): 254 to 592 s each on 16 vCPUs (Intel Xeon).", "melt, quench and vibrations of the glass with PET-MAD, on its energy's gradient, 6 runs (99 atoms): 3,919 to 4,119 s each on 4 vCPUs (AMD EPYC).", "r²SCAN relaxation of the glass in our DFT code, 6 runs (99 atoms): 216 to 819 s each on 16 vCPUs (AMD EPYC, Intel Xeon).", "levels of the glass in our DFT code, once with HSE06 and twice with dielectric-dependent PBE0, 6 runs (99 atoms): 260 to 465 s each on 16 vCPUs (AMD EPYC, Intel Xeon)."]}